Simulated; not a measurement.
{"formula": "MgCrO4", "space_group": "Cmcm", "property": "point defect", "of": {"defect": "Al on Mg's site"}, "method": {"name": "HSE06 supercell at one k-point, with the atoms held where r²SCAN left them after a search in PBEsol, and corrected for its size", "program": "VASP 6.6.1, with our DFT code for the band gap and the permittivities, and pydefect 0.10.1 for the correction", "known_error": "Twenty donors' levels were 0.13 eV from measured ones on average, but the eight deeper than 0.1 eV were 0.3 off and the worst 1.2."}, "notes": ["Charges from +1 to −1 were calculated, in a supercell of 96 atoms whose images lie 11.0 Å apart. There, at one mean-value k-point, away from Γ, VASP relaxed nine defect structures with PBEsol, and then, with r²SCAN, the best at each charge that the defect held. A relaxation stops, often at its first step in the second functional, once it is predicted to gain under 4 meV more in the first or 8 meV in the second, and that gain is counted. One that runs out of steps may have up to 50 meV left. The size correction (after Kumagai and Oba) uses a static permittivity of 5.9 to 9.6 by axis.", "Only the nearest neighbours are listed, so longer bonds may be left out.", "In such a compound of Cr, HSE06's gap may be too wide as well as too narrow, and the levels' depths err with it.", "The remaining notes are on the crystal's structure and ground state.", "In a chromate or an alkali metal's vanadate, the gap in r²SCAN can be too wide, as four were by 15 to 23% in our tests."], "caution": "Some of these results are doubtful; see the notes after them.", "structure": {"cell": {"a": 5.485, "b": 8.314, "c": 6.345}, "sites": [["Mg", "4a", 0, 0, 0], ["Cr", "4c", 0, 0.3587, 0.25], ["O", "8f", 0, 0.2467, 0.0438], ["O", "8g", 0.2479, 0.973, 0.25]], "relaxed_in": "r²SCAN", "starting_structure": "a calculated one from the Materials Project"}, "values": {"host_band_gap_eV": 3.78, "stable_charges": [1, 0], "further_charges_may_be_stable": true, "transition_levels": [{"charges": "+1/0", "above_valence_band_eV": 2.78, "below_conduction_band_eV": 1.01}]}, "ground_state": {"method": "r²SCAN", "program": "our DFT code", "energy_above_hull_meV_per_atom": 0, "magnetic_order": "none"}, "notes_on_the_results": {"notes": ["VASP then ran HSE06 on two of the defect's structures and on the perfect cell, with the atoms held. Those are the states that were stable in r²SCAN or might become so, and the hybrid hasn't tested any other charge. The valence-band top is the perfect cell's highest level, moved by r²SCAN's step from its k-point to the true top, and the gap of 3.8 eV is HSE06's by our DFT code.", "As the Fermi level rises through the gap, the defect's charge goes from +1 to 0. (+1/0) lies 2.78 eV above the valence-band top and 1.01 eV below the conduction-band bottom. No negative state was found to be stable in the gap (but no starting structure put a second electron into the first one's distortion).", "Counting from the valence-band top, the study from r²SCAN's energies, in the same gap, has (+1/0) at 2.62 eV. That study's energy at a charge of 0 isn't plain r²SCAN's, whose self-interaction tends to spread a carrier. The trapped electron's energy is taken from its orbital, as calculated in the same structure without that carrier.", "At a charge of +1, it has 6 O at 1.91 to 1.94 Å, where Mg had 6 O at 2.07 to 2.10 Å. At a charge of 0, with one unpaired electron and 86% of the atoms' spin on one Cr, it has 6 O at 1.81 to 1.96 Å, where Mg had 6 O at 2.07 to 2.10 Å.", "At a charge of 0, HSE06 leaves a force of 1.0 eV/Å, net of any in the perfect cell, on an atom, so that state might gain up to some tenths of an eV by relaxing. With self-interaction taken out, the study in r²SCAN traps an electron 1.16 eV from the conduction-band bottom, at a charge of 0. Methods can differ by half an eV or more on such a carrier, even on one structure.", "At a charge of −1 the extra electrons spread widely from each of the search's usual starting structures that settled in PBEsol, whose conduction band lies too low. So four distorted starting structures were relaxed again at a k-point where that band lies 0.13 eV higher. None gave a settled structure with those electrons localised in the gap. A DX centre isn't ruled out."]}, "run_times": {"this_property": ["Our DFT code, r²SCAN single point (12 atoms, 60 k-points): 5 s on 4 vCPUs (AMD EPYC).", "Our DFT code, HSE06 single point with band energies (12 atoms, 84 k-points, bands at 1 k-point): 33 s on 16 vCPUs (AMD EPYC).", "Our DFT code, r²SCAN single point with band energies (12 atoms, 180 k-points, bands at 4 k-points): 7 s on 4 vCPUs (AMD EPYC).", "Our DFT code, r²SCAN DFPT Γ-point phonons, permittivity and Born charges with their ground state (12 atoms, 128 k-points, further k-points of its own for the field's response): 27 s on 16 vCPUs (AMD EPYC).", "pydefect, finite-size charge corrections, 16 runs: 2 to 4 s each on 4 vCPUs, summing to 39 s.", "Its runs, timed or not, include those on the perfect crystal, and the semilocal search for the defect's structures."]}}